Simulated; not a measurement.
{"formula": "K2RhN2", "space_group": "P-3m1", "property": "plasma frequency and Fermi velocity", "method": {"name": "r²SCAN", "program": "The DFT code and BoltzTraP2 26.3.1", "known_error": "In our tests on 28 metals, its plasma frequencies missed the measured ones by 13% in the median and were mostly too high, most of all in the magnets Fe and FeSn, at 1.7 and 2.6 times the measured."}, "notes": ["BoltzTraP2 interpolated the bands from 485 irreducible k-points. The sums over the Fermi surface are at 300 K, without spin–orbit coupling. The plasma frequency is Drude's, unscreened. All electrons are taken to have one mean free path λ, which isn't calculated. Correlations that make electrons heavier are left out."], "caution": "Some of these results are doubtful; see the notes after them.", "structure": {"cell": {"a": 5.149, "c": 4.925}, "sites": [["K", "2d", "1/3", "2/3", 0.2923], ["Rh", "1a", 0, 0, 0], ["N", "2c", 0, 0, 0.3763]], "relaxed_in": "r²SCAN", "starting_structure": "a calculated one, made by putting other elements into a structure from the Materials Project or the Crystallography Open Database and relaxing it with the learned potential PET-OMat"}, "values": {"plasma_frequency_eV": 4.6, "rms_fermi_velocity_1e5_m_per_s": 9.52, "resistivity_times_mean_free_path_1e-16_ohm_m2": 22.1, "lowest_plasma_frequency_eV": 0.61, "highest_plasma_frequency_eV": 7.93, "resistivity_times_mean_free_path_along_best_axis_1e-16_ohm_m2": 7.45, "resistivity_times_mean_free_path_along_worst_axis_1e-16_ohm_m2": null}, "ground_state": {"method": "r²SCAN", "program": "dft", "energy_above_hull_meV_per_atom": 0, "magnetic_order": "none"}, "notes_on_the_results": {"notes": ["The plasma frequency is 0.61 eV in the ab plane and 7.93 along c, with a root mean square of 4.60. On their own k-mesh, these sums have 0.20 states per eV and atom at the Fermi level.", "The resistivity times λ is 1200 × 10⁻¹⁶ Ω m² in the ab plane and 7.45 along c, with a harmonic mean of 22.1. A product of over 999 isn't given as a value, since it is only rough, and the k-mesh's noise can make it far too low.", "Its free electrons move almost only along one direction. Such a metal often opens a gap by a Peierls distortion, which needs a larger cell or less symmetry than the relaxation allows."]}, "run_times": {"this_property": ["r²SCAN single point with band energies, 4 runs (5 atoms, 486 k-points): from 20 s (bands at 100 k-points) to 27 s (bands at 231 k-points) on 4 vCPUs (Intel Xeon), summing to 92 s.", "r²SCAN single point with band energies (5 atoms, 486 k-points, bands at 485 k-points): 10 s on 16 vCPUs (Intel Xeon).", "BoltzTraP2, band interpolation and Boltzmann transport, 3 runs (5 atoms, 2 bands): from 3 s (100 irreducible k-points) to 5 s (231 irreducible k-points) on 4 vCPUs (Intel Xeon), summing to 12 s.", "Together these used 9.6 vCPU-minutes."]}}